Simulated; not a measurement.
{"formula": "Rb2CdSnCl6", "space_group": "R-3", "property": "band gap", "method": {"name": "HSE06, without phonons or spin–orbit coupling, but for the values that name the coupling", "program": "dft", "known_error": "In our tests on 31 oxides and halides of Zn, Cd, Ga, In, Ge, Sn or Sb, HSE06's gap was nearly always narrower than the measured one, by 0.55 eV on average."}, "notes": ["The change that spin–orbit coupling makes to the gap is from HSE06 made self-consistent with it.", "Coordinates of k are in the reciprocal axes of the conventional cell."], "structure": {"cell": {"a": 7.605, "c": 17.787}, "sites": [["Rb", "6c", 0, 0, 0.2463], ["Cd", "3a", 0, 0, 0], ["Sn", "3b", 0, 0, 0.5], ["Cl", "18f", 0.014, 0.4388, 0.749]], "relaxed_in": "r²SCAN+rVV10", "starting_structure": "a calculated one from the Alexandria database"}, "values": {"band_gap_eV": 2.96, "gap_type": "indirect", "valence_top_at": "zone-boundary point k = (0, 0.5, 1)", "conduction_bottom_at": "zone-boundary point k = (0.5, 0, 0.5)", "least_direct_gap_eV": 3.61, "least_direct_gap_at": "zone-boundary point k = (0.5, 0, 0.5)", "band_gap_with_spin_orbit_eV": 2.93, "least_direct_gap_with_spin_orbit_eV": 3.58}, "ground_state": {"method": "r²SCAN+rVV10", "program": "dft", "energy_above_hull_meV_per_atom": 33, "band_gap_eV": 2.44, "band_gap_with_spin_orbit_eV": 2.41, "magnetic_order": "none"}, "run_times": {"this_property": ["HSE06 single point with band energies, 3 runs (10 atoms): from 12 s (3×3×3 k-mesh, bands at 1 k-point) to 18 s (3×3×3 k-mesh, bands at 3 k-points) on 16 vCPUs (Intel Xeon), summing to 43 s.", "HSE06+SOC single point with band energies (10 atoms, 16 k-points, bands at 1 k-point): 48 s on 16 vCPUs (Intel Xeon).", "Together these used 24 vCPU-minutes."]}}